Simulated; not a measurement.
{"formula": "V3MoMn4", "space_group": "Pmmm", "property": "orbital make-up of the electronic states", "method": {"name": "r²SCAN, with Löwdin's projections of the states", "program": "our DFT code", "known_error": "In our tests on 61 crystals, our DFT code and VASP agreed within 0.05 eV on a centre and 1 point on a share nine times in ten, but another choice of orbitals often changes a share by 10 to 60% of itself, and typically moves a centre by 0.1 eV, or by 0.3 for an early metal's d and 0.7 for a metal's p."}, "notes": ["Our DFT code projects the states on free atoms' orbitals, made orthogonal by Löwdin's method, and our own script averages over energy, so counts and shares are approximate.", "A shell's centre is the mean energy of the middle 80% of its filled states, over all its element's atoms, and its marks are the means around their 10% and 90% points. Its count includes its share of the bonds, so a formally empty shell has one too.", "Energies are from the Fermi level, and states are counted down to −12 eV, or −17 for V 3d and Mo 4d. A shell may have gaps between its marks, so its centre is a mean and needn't be a level. Weight in a distant band can pull a mark far out, and the centre too.", "Densities of states are of both spins, and are converged to about 5%, except beside narrow peaks and in dips. Those at the Fermi level are averaged over about 0.1 eV, so beside a steep edge they take in its tail.", "The rest of the states lies in shells that aren't named, such as most elements' outer s, or in no orbital, as between the atoms. Most metals' empty p shells aren't projected on, so their neighbours' counts and shares take in part of that weight.", "The remaining notes are on the crystal's structure and ground state.", "r²SCAN can give a metal moments that are too large, or that the real one lacks, and can choose the wrong order.", "r²SCAN's large moments on V made several metals' volumes over 5% too large in our tests."], "structure": {"cell": {"a": 2.979, "b": 4.275, "c": 8.572}, "sites": [["V", "1a", 0, 0, 0], ["V", "2r", 0, 0.5, 0.2479], ["Mo", "1c", 0, 0, 0.5], ["Mn", "1f", 0.5, 0.5, 0], ["Mn", "1h", 0.5, 0.5, 0.5], ["Mn", "2s", 0.5, 0, 0.2468]], "relaxed_in": "r²SCAN", "starting_structure": "a calculated one from the Alexandria database"}, "values": {"filled_shells": {"V 3d": {"electrons_per_atom": 3.9, "centre_eV": -1.89, "lower_mark_eV": -3.7, "upper_mark_eV": -0.6}, "Mo 4d": {"electrons_per_atom": 5.4, "centre_eV": -2.78, "lower_mark_eV": -4.5, "upper_mark_eV": -0.7}, "Mn 3d": {"electrons_per_atom": 5.8, "centre_eV": -2.5, "lower_mark_eV": -3.8, "upper_mark_eV": -1.0}}, "states_at_the_fermi_level_per_eV_per_atom": 0.72, "mean_states_per_eV_per_atom_in_ranges_from_the_fermi_level": {"−1.5 to 0 eV": 1.01, "−0.3 to 0 eV": 0.65, "0 to 0.3 eV": 0.62, "0 to 1.5 eV": 0.79}, "shares_at_the_fermi_level_percent": {"V 3d": 37, "Mn 3d": 27, "Mo 4d": 18, "the rest": 17}, "states_at_the_fermi_level_per_eV_per_atom_of_its_element": {"V 3d": 0.71, "Mo 4d": 1.06, "Mn 3d": 0.39}}, "ground_state": {"method": "r²SCAN", "program": "our DFT code", "energy_above_hull_meV_per_atom": 71, "magnetic_order": "ferrimagnetic"}, "notes_on_the_results": {"notes": ["Within 1.5 eV of the Fermi level the density of states, per eV and atom and averaged over about 0.1 eV, is highest (1.65) at the upper end of that range. Within 1.5 eV of the Fermi level it is lowest (0.51) at +0.30 eV."]}, "run_times": {"this_property": ["Our DFT code, r²SCAN single point with density of states (8 atoms, 384 k-points, 2,640-point k-mesh for the density of states, spin-polarised): 1.8 min on 16 vCPUs (Intel Xeon)."]}}